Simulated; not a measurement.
{"title": "Electromigration barriers: the Al vacancy on RuAl(111)", "crystal": {"formula": "RuAl", "structure": "CsCl type", "space group": "Pm-3m (221)", "r²SCAN conventional cell's edges in Å, and its angles": [2.983, 2.983, 2.983, 90.0, 90.0, 90.0]}, "face": "An ideal cut, bare and relaxed, with no search for a reconstruction or segregation. It has Al outermost. Of this plane's 2 ideal cuts it's the lowest in r²SCAN, at the exact composition. Those cuts are all between whole layers. A face with only part of its top layer wasn't among them, and can be lower.", "method": "Plane-wave PAW DFT, in a periodic slab of 99 atoms, 8.4 Å thick, with its lowest layers held, about 15 Å of vacuum and a dipole correction, at the perfect crystal's lattice at 0 K, with no spin–orbit coupling or zero-point energy. The learned potential PET-MAD proposed the starting structures, and gives none of the values. Structures and vibrations are r²SCAN's, without spin, with 0.25 eV of Gaussian smearing and k-points about 0.25 Å⁻¹ apart. Energies are single points on an interpolated mesh that is twice as fine, extrapolated from 0.15 eV of smearing to none, each with a search for lower electronic and magnetic states at 0.29 Å⁻¹. PBEsol and RPBE take those structures, scaled to their own volumes of the crystal. The smooth cutoff's middle is 450 eV in r²SCAN and 360 eV in the others.", "lab_check": "This method missed its lab check. The main method differed from 11 measured barriers of a metal's own adatom, on faces of Al, Cu, Ir, Rh and W, by 22% on average (9 too high), and gave no value for 1 more. Our limit for passing is 20%. Vacancies, formation energies and compounds' faces are unchecked.", "our_tests": "In r²SCAN, on pure metals, larger slabs moved 47 defects' easiest barriers on average by 5% of their mean size (0.29 eV at most, and 8 by over 10%), their formation energies by 10% (0.22 eV, and 22), and 39 activation energies by 4% (0.28 eV, and 7). Denser k-points moved barriers and activation energies by under 1% on average, and δD's prefactor by up to twofold. Compounds' faces weren't tested so. A search can miss a lower form or route. ", "about": "As this defect travels it carries 1 Al atom the other way. A migration barrier is the highest saddle of the lowest route found on which the defect advances without end, over the lowest form that has the same atoms, which needn't lie on that route. How much it carries depends on its number too, so the activation energy adds its formation energy, with atoms taken from or given to the bulk. That is an effective energy at 300 °C, with the chemical potentials that the bulk's single defects set at the exact composition. δD is its number per area in equilibrium, with its vibrations' entropy, times its diffusion coefficient and an atom's volume, on a terrace with no steps or thermal expansion. Neither δD nor the activation energy is given where it forms for under 0.15 eV in this slab, since a face with so cheap a defect wouldn't stay as it was cut. Rates are from classical harmonic transition-state theory, with the forms in equilibrium with each other, and are poor for barriers under about 0.15 eV. All methods use r²SCAN's vibrations of all the free atoms, in which any mode under 0.5 THz counts as that, but for a saddle's unstable one. Diffusion is that of a walk on the listed hops. A hop with no prefactor of its own takes that of r²SCAN's limiting one, and a form with no vibrations of its own takes the entropy of r²SCAN's lowest. The walk's count of parallel paths can be threefold off. The temperatures stand for a working chip, an accelerated test and the hottest step in making its wiring, at zero pressure. The current's force isn't calculated here. Lengths are in Å, volumes in Å³, charges in e and moments in μB. Bader charges are rough, and are left out where the program found their basins unstable.", "search": {"about": "The potential tried hops of near atoms of either element into an empty site, and of two in a chain where one alone fell back. The defect had to stay within about 5 Å across, with at most three further misplaced atoms or empty sites, and no deeper than 1.6 Å. It sought no saddle over 7 eV. r²SCAN screened the likely hops by single points, and refined the lowest routes by climbing-image elastic bands.", "on the potential": {"forms": 9, "elastic bands": 19}, "in r²SCAN": {"single points": 6, "relaxations": 2, "elastic bands": 1}}, "supercell": [[12.6559, 0.0, 0.0], [6.328, 10.9604, 0.0], [0.0, 0.0, 24.0]], "top layers of the clean face, in r²SCAN": {"Al": {"mean Bader charge": 1.74}, "Ru": {"mean Bader charge": -2.3}}, "forms, with energies over each method's lowest": [{"form": 1, "energy, eV": {"r²SCAN": 0.0, "PBEsol": 0.0, "RPBE": 0.0}, "in r²SCAN": {"parts": [{"part": "Al vacancy", "site's depth under the top": 0.0, "neighbours": {"Ru": "1 at 2.31, 3 at 2.53", "Al": "3 at 2.95"}, "neighbours in the perfect cell": {"Ru": "1 at 2.45, 3 at 2.52", "Al": "3 at 2.91"}, "neighbours' mean Bader charges": {"Ru": -1.95, "Al": 1.98}}], "structure": {"elements, in order": "Al27Ru18Al26Ru27", "positions": [[0.0, 0.0, 6.5], [4.2186, 2.4356, 8.2223], [2.1093, 1.2178, 9.9445], [2.1093, 3.6535, 6.5], [6.328, 6.0891, 8.2223], [4.2186, 4.8713, 9.9445], [4.2186, 7.3069, 6.5], [8.4373, 9.7425, 8.2223], [6.328, 8.5247, 9.9445], [4.2186, 0.0, 6.5], [8.4373, 2.4356, 8.2223], [6.328, 1.2178, 9.9445], [6.328, 3.6535, 6.5], [10.5466, 6.0891, 8.2223], [8.4373, 4.8713, 9.9445], [8.4373, 7.3069, 6.5], [12.6559, 9.7425, 8.2223], [10.5466, 8.5247, 9.9445], [8.4373, 0.0, 6.5], [12.6559, 2.4356, 8.2223], [10.5466, 1.2178, 9.9445], [10.5466, 3.6535, 6.5], [14.7653, 6.0891, 8.2223], [12.6559, 4.8713, 9.9445], [12.6559, 7.3069, 6.5], [16.8746, 9.7425, 8.2223], [14.7653, 8.5247, 9.9445], [2.1093, 1.2178, 7.3611], [0.0, 0.0, 9.0834], [4.2186, 4.8713, 7.3611], [2.1093, 3.6535, 9.0834], [6.328, 8.5247, 7.3611], [4.2186, 7.3069, 9.0834], [6.328, 1.2178, 7.3611], [4.2186, 0.0, 9.0834], [8.4373, 4.8713, 7.3611], [6.328, 3.6535, 9.0834], [10.5466, 8.5247, 7.3611], [8.4373, 7.3069, 9.0834], [10.5466, 1.2178, 7.3611], [8.4373, 0.0, 9.0834], [12.6559, 4.8713, 7.3611], [10.5466, 3.6535, 9.0834], [14.7653, 8.5247, 7.3611], [12.6559, 7.3069, 9.0834], [0.0102, 0.0059, 11.6455], [4.2406, 2.4484, 13.3246], [2.1093, 3.6416, 11.6456], [6.3313, 6.0871, 13.3436], [4.1778, 4.8341, 14.9436], [4.2166, 7.308, 11.6693], [8.4371, 9.7168, 13.3245], [6.3393, 8.5783, 14.9435], [4.2083, 0.0059, 11.6455], [8.4373, 2.4395, 13.3435], [6.2755, 1.2007, 14.9436], [6.326, 3.6524, 11.6686], [10.5432, 6.0871, 13.3435], [8.4372, 4.8712, 14.9419], [8.4372, 7.309, 11.6687], [12.6472, 9.7475, 13.3602], [10.535, 8.5784, 14.9436], [8.4372, -0.0023, 11.6694], [12.6336, 2.4485, 13.3245], [10.5988, 1.201, 14.9435], [10.5485, 3.6523, 11.6687], [14.7652, 6.0791, 13.3602], [12.6967, 4.8348, 14.9436], [12.6579, 7.308, 11.6693], [16.8831, 9.7475, 13.3602], [14.7651, 8.5247, 14.9445], [4.2142, 2.4331, 10.7853], [2.1091, 1.2178, 12.6451], [0.0125, 0.0071, 14.2151], [6.3273, 6.0895, 10.7968], [4.2137, 4.8765, 12.4932], [2.109, 3.6389, 14.215], [8.4372, 9.7476, 10.7852], [6.3208, 8.5261, 12.4931], [4.2387, 7.295, 14.2936], [8.4373, 2.4349, 10.7968], [6.33, 1.211, 12.4931], [4.2059, 0.0072, 14.2147], [10.5472, 6.0894, 10.7968], [8.4373, 4.8712, 12.5033], [6.3184, 3.6478, 14.2967], [12.6594, 9.7405, 10.7958], [10.5535, 8.5261, 12.4931], [8.4372, 7.318, 14.2968], [12.6603, 2.4331, 10.7852], [10.5443, 1.2109, 12.4931], [8.4373, 0.0233, 14.2936], [14.7652, 6.0931, 10.7958], [12.6606, 4.8767, 12.4931], [10.5562, 3.6479, 14.2969], [16.871, 9.7405, 10.7959], [14.7652, 8.5247, 12.5111], [12.6355, 7.2953, 14.2935]]}}}], "hops, with energies likewise": [{"hop": 1, "from form": 1, "to form": 1, "moves": ["Al goes 4.11 Å, from Al's site to Al's site"], "saddle, eV": {"r²SCAN": 1.16, "PBEsol": 1.21, "RPBE": 1.1}, "r²SCAN Vineyard prefactor from form 1, THz": 6.8}], "directions": {"in any direction": {"the hops in one period of r²SCAN's route, each in some orientation and sense": [1], "limiting hop": {"r²SCAN": 1, "PBEsol": 1, "RPBE": 1}, "migration barrier, eV": {"r²SCAN": 1.16, "PBEsol": 1.21, "RPBE": 1.1, "spread": "0.12 eV, or 10% of their mean size"}, "activation energy, with its formation, eV": {"r²SCAN": 1.53, "PBEsol": 1.75, "RPBE": 1.41, "spread": "0.35 eV, or 22% of their mean size"}, "rates": {"r²SCAN unstable mode, i THz": 2.1, "r²SCAN Vineyard prefactor from form 1, in the fixed cell, THz": 6.8, "log10 of the passages over one such saddle each way, per second, over the number of defects in the lowest form": {"100 °C": {"r²SCAN": -2.8, "PBEsol": -3.6, "RPBE": -2.0, "spread": 1.6}, "300 °C": {"r²SCAN": 2.7, "PBEsol": 2.2, "RPBE": 3.2, "spread": 1.0}, "400 °C": {"r²SCAN": 4.2, "PBEsol": 3.7, "RPBE": 4.6, "spread": 0.9}}}, "log10 of the defect's own diffusion coefficient at 300 °C, in cm²/s": {"r²SCAN": -11.9, "PBEsol": -12.4, "RPBE": -11.4}, "log10 of δD, in cm³/s": {"100 °C": {"r²SCAN": -32.0, "PBEsol": -35.0, "RPBE": -30.3, "spread": 4.7}, "300 °C": {"r²SCAN": -24.8, "PBEsol": -26.7, "RPBE": -23.7, "spread": 3.0}, "400 °C": {"r²SCAN": -22.8, "PBEsol": -24.4, "RPBE": -21.9, "spread": 2.5}}, "limiting saddle, in r²SCAN": {"moving atoms": [{"element": "Al", "off the straight line": 1.25, "neighbours": {"Al": "1 at 2.50, 1 at 2.71", "Ru": "1 at 2.54, 1 at 2.57, 1 at 2.94"}, "Bader charge": 0.94}], "structure": {"elements, in order": "Al27Ru18Al26Ru27", "positions": [[0.0, 0.0, 6.5], [4.2186, 2.4356, 8.2223], [2.1093, 1.2178, 9.9445], [2.1093, 3.6535, 6.5], [6.328, 6.0891, 8.2223], [4.2186, 4.8713, 9.9445], [4.2186, 7.3069, 6.5], [8.4373, 9.7425, 8.2223], [6.328, 8.5247, 9.9445], [4.2186, 0.0, 6.5], [8.4373, 2.4356, 8.2223], [6.328, 1.2178, 9.9445], [6.328, 3.6535, 6.5], [10.5466, 6.0891, 8.2223], [8.4373, 4.8713, 9.9445], [8.4373, 7.3069, 6.5], [12.6559, 9.7425, 8.2223], [10.5466, 8.5247, 9.9445], [8.4373, 0.0, 6.5], [12.6559, 2.4356, 8.2223], [10.5466, 1.2178, 9.9445], [10.5466, 3.6535, 6.5], [14.7653, 6.0891, 8.2223], [12.6559, 4.8713, 9.9445], [12.6559, 7.3069, 6.5], [16.8746, 9.7425, 8.2223], [14.7653, 8.5247, 9.9445], [2.1093, 1.2178, 7.3611], [0.0, 0.0, 9.0834], [4.2186, 4.8713, 7.3611], [2.1093, 3.6535, 9.0834], [6.328, 8.5247, 7.3611], [4.2186, 7.3069, 9.0834], [6.328, 1.2178, 7.3611], [4.2186, 0.0, 9.0834], [8.4373, 4.8713, 7.3611], [6.328, 3.6535, 9.0834], [10.5466, 8.5247, 7.3611], [8.4373, 7.3069, 9.0834], [10.5466, 1.2178, 7.3611], [8.4373, 0.0, 9.0834], [12.6559, 4.8713, 7.3611], [10.5466, 3.6535, 9.0834], [14.7653, 8.5247, 7.3611], [12.6559, 7.3069, 9.0834], [0.0024, 0.005, 11.6547], [4.2717, 2.4026, 13.1133], [2.1172, 3.653, 11.6142], [6.3516, 6.0944, 13.3374], [4.2131, 2.7583, 15.5839], [4.2133, 7.2943, 11.6573], [8.4387, 9.7301, 13.3364], [6.3295, 8.5181, 14.9395], [4.2082, 0.0071, 11.6579], [8.4281, 2.4557, 13.3867], [6.3429, 1.2008, 14.9676], [6.321, 3.6603, 11.6538], [10.5411, 6.0952, 13.3327], [8.37, 4.8433, 14.9417], [8.4328, 7.3135, 11.6723], [12.6228, 9.7541, 13.3965], [10.5448, 8.6489, 14.9348], [8.4467, -0.0083, 11.6636], [12.6458, 2.4529, 13.352], [10.5752, 1.2619, 14.9441], [10.5493, 3.6473, 11.6764], [14.7437, 6.064, 13.3616], [12.8139, 4.7772, 14.9332], [12.6603, 7.3087, 11.6786], [16.8928, 9.7228, 13.3465], [14.7366, 8.4719, 14.9418], [4.216, 2.4382, 10.724], [2.0757, 1.2267, 12.6215], [-0.0133, -0.018, 14.2356], [6.3246, 6.0857, 10.7904], [4.2017, 4.8817, 12.6433], [2.2324, 3.5352, 14.1984], [8.4383, 9.7489, 10.79], [6.322, 8.5266, 12.4861], [4.2258, 7.3112, 14.2341], [8.4388, 2.4383, 10.8053], [6.3605, 1.2018, 12.5055], [4.1635, 0.1284, 14.2779], [10.5478, 6.0912, 10.7926], [8.4396, 4.8712, 12.495], [6.2491, 3.6391, 14.2957], [12.6541, 9.7418, 10.8078], [10.5506, 8.5329, 12.4977], [8.453, 7.3121, 14.3025], [12.6581, 2.4328, 10.7891], [10.5405, 1.2172, 12.5016], [8.4633, -0.0147, 14.28], [14.7686, 6.0882, 10.7924], [12.6614, 4.8694, 12.4843], [10.5728, 3.6997, 14.3067], [16.8729, 9.7406, 10.7899], [14.7564, 8.5234, 12.5044], [12.6218, 7.2642, 14.3104]]}}}}, "for reference, copper's vacancy on (111), calculated alike": {"migration barrier, eV": {"r²SCAN": 0.74, "PBEsol": 0.75, "RPBE": 0.63}, "activation energy, with its formation, eV": {"r²SCAN": 1.61, "PBEsol": 1.68, "RPBE": 1.35}}, "doubts": ["In r²SCAN the Ru vacancy on (111) forms for under 0.15 eV, so in equilibrium this face wouldn't stay as it was cut.", "Some of these results are doubtful; see the notes after them."], "notes_on_the_results": {"doubts": ["In r²SCAN the Al adatom on (111) forms for under 0.15 eV, so in equilibrium this face wouldn't stay as it was cut.", "Among the single defects, which set the chemical potentials: The search found other magnetic states, lower by up to 0.48 eV in r²SCAN, 0.15 eV in PBEsol and 0.24 eV in RPBE. Their energies are used, but their structures weren't relaxed again. r²SCAN tends to overstate metals' magnetism."]}, "run_times": ["r²SCAN relaxation of the crystal, and its stresses in each functional, in the DFT code (2 atoms): 25 s on 16 vCPUs (AMD EPYC).", "r²SCAN relaxation of the clean face in the DFT code (11 atoms): 6 s on 16 vCPUs (AMD EPYC).", "r²SCAN relaxation (99 atoms): 17 s on 16 vCPUs (AMD EPYC).", "r²SCAN single point, with a search for lower electronic states, in the DFT code (99 atoms): 439 s on 16 vCPUs (AMD EPYC).", "PBEsol single point, with a search for lower electronic states, in the DFT code (99 atoms): 151 s on 16 vCPUs (AMD EPYC).", "RPBE single point, with a search for lower electronic states, in the DFT code (99 atoms): 211 s on 16 vCPUs (AMD EPYC).", "r²SCAN vibrations in the DFT code, 3 runs (98 to 99 atoms): 18 to 292 s each on one H200.", "search for forms and paths on a learned potential (98 atoms): 241 s on 16 vCPUs (Intel Xeon).", "r²SCAN single points on proposed structures in the DFT code (98 atoms): 146 s on 16 vCPUs (AMD EPYC).", "r²SCAN relaxation (98 atoms): 10 s on one H100.", "r²SCAN relaxation (98 atoms): 9 s on one H200.", "r²SCAN climbing-image elastic band in the DFT code (98 atoms): 35 s on one H200.", "r²SCAN single point, with a search for lower electronic states, in the DFT code, 2 runs (98 atoms): 22 to 35 s each on one H200.", "PBEsol single point, with a search for lower electronic states, in the DFT code, 2 runs (98 atoms): 13 to 16 s each on one H200.", "RPBE single point, with a search for lower electronic states, in the DFT code, 2 runs (98 atoms): 16 to 20 s each on one H200."]}